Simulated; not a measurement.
{"formula": "Ba5Sn3", "space_group": "I4/mcm", "property": "surface energy and work function", "of": {"face": "(1 0 1)", "terminations": ["Ba, with Ba at 0.32 Å and Sn at 0.92 Å beneath it as cut", "Ba, with Sn at 0.60 Å, Ba at 1.11 Å, Sn at 1.69 Å, Ba at 2.27 Å and Sn at 2.78 Å beneath it as cut"]}, "method": {"name": "r²SCAN on a slab", "program": "dft", "known_error": "In our r²SCAN tests, work functions were 0.2 eV too low on average and up to 0.7 (37 faces of 16 crystals), and five elements' mean surface energies within 21% of measurement; compounds' are untested."}, "notes": ["The surface stress is rough: in our test on one face of a metal, it went from 0.8 to 1.9 N/m with the mesh and the thickness.", "The cut breaks 12.5 Ba–Sn (3.65 to 4.29 Å), 9.1 Ba–Ba (4.12 to 4.63 Å) and 1.1 Sn–Sn (2.93 Å) bonds per nm², for the two new faces together.", "The slab's two sides differ, so its energy and stress are their means, and any pair of numbers is in the order of the terminations.", "The slab is bare and stoichiometric. A learned potential (PET-OMat) chose its cut and starting positions, from which r²SCAN relaxed it, with its middle held. A reconstruction may have been missed, and no other thickness was tried.", "The values leave out spin–orbit coupling."], "caution": "Some of these results are doubtful; see the notes after them.", "values": {"mean_surface_energy_J_per_m2": 0.52, "work_function_eV": [2.08, 2.76], "mean_tensile_surface_stress_averaged_over_directions_N_per_m": 0.4, "outer_atoms_move_out_from_slab_middle_A": [{"Ba": -0.24}, {"Ba": -0.18}]}, "structure": {"cell": {"a": 9.07, "c": 17.177}, "sites": [["Ba", "4c", 0, 0, 0], ["Ba", "16l", 0.1806, 0.6806, 0.1412], ["Sn", "4a", 0, 0, 0.25], ["Sn", "8h", 0.3857, 0.8857, 0]], "relaxed_in": "r²SCAN", "starting_structure": "a calculated one from the Materials Project", "slab": {"atoms": 32, "thickness_A": 16.0, "surface_cell": {"a": 9.07, "b": 10.72, "gamma": 115.0}}}, "ground_state": {"method": "r²SCAN", "program": "dft", "energy_above_hull_meV_per_atom": 16, "magnetic_order": "none"}, "notes_on_the_results": {"notes": ["Relaxing moves Ba atoms by up to 1.2 Å, so the values are of a face that has rearranged, and may no longer end as it was cut.", "Another cut of this face, which the learned potential puts about as low or lower, wasn't calculated to the end or failed a check."]}, "run_times": {"this_property": ["The learned potential PET-OMat, first guess at the structure, which DFT may not use (16 atoms): 7 s on 4 vCPUs (AMD EPYC).", "The learned potential PET-OMat, screening and relaxations of candidate slabs, 3 runs (at most 112 atoms): from 41 s (1 face) to 7.1 min (14 faces) on 16 vCPUs, summing to 8.8 min.", "r²SCAN relaxation in a fixed cell, 6 runs (cell with vacuum): from 36 s (32 atoms, 16 k-points, 4 steps) to 3.5 min (64 atoms, 12 k-points, 5 steps) on 16 vCPUs (AMD EPYC), summing to 9.5 min.", "r²SCAN single point, 10 runs: from 33 s (32 atoms, 36 k-points, cell with vacuum) to 4.0 min (64 atoms, 24 k-points, cell with vacuum) on 16 vCPUs (AMD EPYC), summing to 15 min.", "r²SCAN single point with band energies (32 atoms, 30 k-points, bands at 12 k-points, cell with vacuum): 2.1 min on 16 vCPUs (AMD EPYC).", "Together these used 9.5 vCPU-hours.", "These runs were for 6 cuts of its faces together."]}}